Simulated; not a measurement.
{"formula": "Rb2HgTiS4", "space_group": "Fddd", "property": "orbital make-up of the electronic states", "method": {"name": "r²SCAN+rVV10, with Löwdin's projections of the states", "program": "our DFT code", "known_error": "In our tests on 61 crystals, our DFT code and VASP agreed within 0.05 eV on a centre and 1 point on a share nine times in ten, but another choice of orbitals often changes a share by 10 to 60% of itself, and typically moves a centre by 0.1 eV, or by 0.3 for an early metal's d and 0.7 for a metal's p."}, "notes": ["Our DFT code projects the states on free atoms' orbitals, made orthogonal by Löwdin's method, and our own script averages over energy, so counts and shares are approximate.", "A shell's centre is the mean energy of the middle 80% of its filled states, over all its element's atoms, and its marks are the means around their 10% and 90% points. Its count includes its share of the bonds, so a formally empty shell has one too.", "Energies are from the valence-band top, and states are counted down to −17 eV. A shell may have gaps between its marks, so its centre is a mean and needn't be a level. Weight in a distant band can pull a mark far out, and the centre too.", "The shares of the highest filled and the lowest empty state are means over any states that are degenerate with them. Those within 0.3 eV can differ, since a flatter band nearby can outweigh that state.", "The rest of the states lies in shells that aren't named, such as most elements' outer s, or in no orbital, as between the atoms. Most metals' empty p shells aren't projected on, so their neighbours' counts and shares take in part of that weight.", "These states are calculated without spin–orbit coupling, which would split Hg 5d and Rb 4p.", "The remaining notes are on the crystal's structure and ground state.", "The gap in r²SCAN+rVV10 is typically 20 to 30% too narrow, by our tests."], "structure": {"origin_choice": 2, "cell": {"a": 5.889, "b": 13.465, "c": 23.457}, "sites": [["Rb", "16g", 0.125, 0.125, 0.3029], ["Hg", "8a", 0.125, 0.125, 0.125], ["Ti", "8b", 0.125, 0.125, 0.625], ["S", "32h", 0.0918, 0.2739, 0.8189]], "relaxed_in": "r²SCAN+rVV10", "starting_structure": "a calculated one from the Alexandria database"}, "values": {"filled_shells": {"Rb 4p": {"electrons_per_atom": 6.0, "centre_eV": -10.67, "lower_mark_eV": -10.8, "upper_mark_eV": -10.6}, "Hg 5d": {"electrons_per_atom": 9.9, "centre_eV": -6.79, "lower_mark_eV": -7.3, "upper_mark_eV": -5.5}, "Ti 3d": {"electrons_per_atom": 2.7, "centre_eV": null, "lower_mark_eV": null, "upper_mark_eV": -1.5}, "S 3p": {"electrons_per_atom": 4.9, "centre_eV": -1.93, "lower_mark_eV": -4.0, "upper_mark_eV": -0.6}}, "shares_within_0.3_eV_of_the_valence_band_top_percent": {"S 3p": 90, "Hg 5d": 5, "Ti 3d": 2, "the rest": 3}, "shares_within_0.3_eV_of_the_conduction_band_bottom_percent": {"Ti 3d": 71, "S 3p": 17, "Hg 5d": 1, "the rest": 10}, "shares_of_the_highest_filled_state_percent": {"S 3p": 90, "Hg 5d": 5, "Ti 3d": 3, "the rest": 2}, "shares_of_the_lowest_empty_state_percent": {"Ti 3d": 71, "S 3p": 13, "the rest": 16}}, "ground_state": {"method": "r²SCAN+rVV10", "program": "our DFT code", "energy_above_hull_meV_per_atom": 50, "magnetic_order": "none"}, "notes_on_the_results": {"notes": ["Part of Ti 3d lies far down, among the s bands, which pull its lower mark down to −7.1 eV, and can pull its centre too, which comes out at −2.26 eV, so neither is given as a value.", "The highest energy at which Rb 4p holds most of the states is −10.52 eV, and the next band begins 3.35 eV above that."]}, "run_times": {"this_property": ["Our DFT code, r²SCAN+rVV10 single point with density of states (16 atoms, 5×5×5 k-mesh, 11×11×11 k-mesh for the density of states): 47 s on 16 vCPUs (AMD EPYC)."]}}